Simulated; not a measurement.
{"capacitor": "A film of wurtzite AlN (0001), 8 cation planes thick, at the polar bulk's lattice, between Ni(111) electrodes", "model": "It's a periodic stack at 0 K, which starts as one domain with abrupt, coherent interfaces, though the search may move their outermost anions. One slab of the electrode joins the film's top to the next image's bottom, which shorts the capacitor. The cell's area is 33.3 Å², each plane has 4 of the film's cations, and the electrodes are strained onto it. Unless a change is named, the film starts stoichiometric, in whole bilayers. Polarisation is counted from the flat, layered form's, so it points to the metal-polar face.", "method": "Plane-wave PAW DFT in VASP 6.6.1 at 520 eV, with 5 irreducible k-points, Gaussian smearing of 0.15 eV and collinear spin. For each face the learned potential PET-MAD proposed structures, from a basin-hopping search of the registry and the outermost atoms' places, at one orientation of the electrode. Where it found several low ones, they were ranked by three DFT steps each, in a film of 6 cation planes whose middle was held as in the bulk. The whole stack's atoms and its third cell vector were then relaxed in r²SCAN+rVV10, with PET-MAD proposing the steps. Every other method is a single point on that structure. A barrier is the distance from the Fermi level to the film's band edge, extrapolated to its outermost cations along the straight line of the electrostatic potential at its middle's atoms, whose slope is the field. In a polar (001) fluorite that line is fitted with a tail from each face, which falls to 31% a plane, so its field is the one that the middle would have without the faces' distortions. r²SCAN+rVV10's edges are those of a crystal that repeats the film's middle, on a Γ-centred mesh and without spin–orbit coupling. Each other method's edges are those, moved by its difference from r²SCAN+rVV10 in the bulk. r²SCAN+rVV10, PBEsol, LDA and RPBE, whose gaps are too small, are each self-consistent in the whole stack. The values with HSE06's edges keep r²SCAN+rVV10's potential and Fermi level in the stack. The polarisation is the Berry phase of the crystal that repeats the middle, and the displacement field adds the electrons' response to the film's field, by PBEsol's optical permittivity. A layer's offset is null where it lacks a fifth or more of the bulk's anions. A contact is a pair within 1.2 times the sum of its covalent radii, and isn't a bond where anions lie between two metals.", "known_errors": "These ideal interfaces miss our marks against measured ones, which are rough, oxidised and full of defects. Our 52 barriers with HSE06's edges are a mean of 0.6 eV (28%) off, counting three that we couldn't calculate as wholly wrong, and their changes between electrodes 0.47 eV (94%), with 71% of signs right. In GaN the Fermi level always came out too near the valence band, by up to 1.2 eV. In our own tests, HSE06 in the whole stack differed from its edges alone by a mean of 0.15 eV, and by up to 0.7 (25%). An electrode twice as thick moved two stacks' barriers by up to 0.07 eV (3%), and Quantum ESPRESSO matched VASP's PBEsol barriers to a mean of 0.01 eV (under 1%). The barriers' changes on switching also miss our mark. Eight are a mean of 0.7 eV (130%) from measured ones, which is worse than guessing no change. SrRuO₃'s screening length on BaTiO₃ is 2.1 and 3.4 times two measured ones. An electrode twice as thick moved two stacks' changes by 0.05 eV (14 and 10%). Faces of nearly the same energy can have very different barriers, and the search can miss a lower one. Between HfO₂, Hf₀.₅Zr₀.₅O₂ and ZrO₂ on one electrode, beyond the usual shift between those films, 30% of the barriers differed by over 0.25 eV (14% of their mean), and the worst by 2.5 eV, which can reverse the change on switching. So such a difference may come from the face that was found, and not from the film or electrode.", "numerical_checks": "The relaxation took 5 DFT points, and left a largest force of 0.015 eV/Å. A finer k-mesh moves PBEsol's barriers by up to 0.011 eV (0.3% of its gap), and the voltage across the film from 0.231 to 0.235 V (by 2%).", "the_film's_bulk": {"lattice": "stress-free", "atoms_in_its_cell": 4, "that_cell's_r²SCAN+rVV10_edges_A": [3.101, 3.101, 4.968], "angles_deg": [90.0, 90.0, 120.0], "gaps_eV": {"r²SCAN+rVV10": 4.93, "PBEsol": 4.22, "LDA": 4.32, "RPBE": 4.34, "TASK": 6.01, "HSE06": 5.67}, "the_polar_phase's_r²SCAN+rVV10_polarisation_across_the_film_uC_per_cm2": 135.2, "its_PBEsol_optical_permittivity": 4.7}, "the_electrodes": {"crystal": "fcc Ni", "face": "Ni(111)", "r²SCAN+rVV10_bulk_a_b_c_A": [3.469, 3.469, 3.469], "principal_strains_to_fit_the_film_percent": [-4.4, -4.4], "atomic_planes": 5, "atoms_in_its_first_plane": {"Ni": 7}}, "on_switching": {"about": "The downward state is the upward one inverted. Each polarity has its own lowest interfaces, so these include any change in their bonding or registry, which a real electrode may not follow. The effective screening length is ε₀ times the barrier's change over the displacement field's, and is negative where that bonding outweighs the imperfect screening.", "either_electrode": {"electron_barrier_with_the_polarisation_pointing_away_less_towards_it_eV": {"r²SCAN+rVV10": -0.23, "PBEsol": -0.23, "LDA": -0.2, "RPBE": -0.25, "the_methods_agree_in_sign": "yes", "PBEsol_on_a_finer_k-mesh": -0.23}, "r²SCAN+rVV10_effective_screening_length_A": -0.008}}, "polarised_upwards": {"outcome": "It stays polar, with 100% of the bulk's polarisation across its middle.", "between_the_outermost_cation_planes_A": 17.45, "barriers_at_the_bottom_and_top_eV": {"HSE06's edges on r²SCAN+rVV10's line-up": {"for_electrons": [3.03, 3.26], "for_holes": [2.64, 2.41]}, "r²SCAN+rVV10": {"for_electrons": [2.94, 3.17], "for_holes": [1.99, 1.76]}, "PBEsol": {"for_electrons": [2.44, 2.67], "for_holes": [1.79, 1.56]}, "LDA": {"for_electrons": [2.56, 2.76], "for_holes": [1.77, 1.57]}, "RPBE": {"for_electrons": [2.5, 2.75], "for_holes": [1.84, 1.6]}, "PBEsol_on_a_finer_k-mesh": {"for_electrons": [2.44, 2.68], "for_holes": [1.78, 1.54]}}, "upward_field_in_the_film_MV_per_cm": {"r²SCAN+rVV10": 1.3, "PBEsol": 1.3, "LDA": 1.1, "RPBE": 1.4}, "r²SCAN+rVV10_in_the_middle": {"upward_polarisation_of_its_structure_at_no_field_uC_per_cm2": 135.8, "upward_displacement_field_uC_per_cm2": 136.4, "strain_across_the_film_percent": 0.1}, "r²SCAN+rVV10_cation_planes_from_the_bottom": {"height_A": [0.0, 2.49, 4.97, 7.46, 9.95, 12.43, 14.92, 17.45], "cations'_offset_above_their_layer's_anions_A": [0.57, 0.59, 0.59, 0.59, 0.59, 0.59, 0.59, 0.63], "that_offset_in_the_bulk_A": [0.59, 0.59, 0.59, 0.59, 0.59, 0.59, 0.59, 0.59], "states_at_the_Fermi_level_per_eV_and_cation": [0.0052, 0.00078, 7.6e-05, 1.2e-05, 5e-05, 0.00041, 0.0046, 0.013], "cations'_mean_Bader_charge_e": [2.39, 2.4, 2.4, 2.4, 2.4, 2.4, 2.4, 2.31]}, "r²SCAN+rVV10_interfaces": {"bottom": {"outermost_cations_to_the_electrode's_first_plane_A": 2.45, "that_plane's_buckling_A": 0.14, "outermost_non-metals'_heights_beyond_those_cations_A": {"N": [0.43, 0.62, 0.62, 0.62]}, "contacts_from_the_film_to_the_electrode": [{"pair": "N–Ni", "per_nm2": 21.0, "shortest_and_mean_A": [1.93, 2.13]}, {"pair": "Al–Ni", "per_nm2": 18.0, "shortest_and_mean_A": [2.61, 2.7]}], "Bader_charge_of_the_electrode's_nearer_half_e_per_nm2": 3.04, "outermost_non-metals'_mean_Bader_charges_e": {"N": -2.09}, "mean_moment_in_the_electrode's_first_plane_muB": 0.76, "search": "PET-MAD relaxed 192 structures, and DFT tried 4. In J/m² over the chosen one they had 0.05, 0.00, 0.40, 0.40 in r²SCAN+rVV10, roughly, and -0.00, 0.00, 0.22, 0.23 on PET-MAD."}, "top": {"outermost_cations_to_the_electrode's_first_plane_A": 2.3, "that_plane's_buckling_A": 0.14, "outermost_non-metals'_heights_beyond_those_cations_A": {"N": [-0.63, -0.63, -0.63, -0.63]}, "contacts_from_the_film_to_the_electrode": [{"pair": "Al–Ni", "per_nm2": 36.0, "shortest_and_mean_A": [2.46, 2.71]}], "Bader_charge_of_the_electrode's_nearer_half_e_per_nm2": -6.09, "outermost_non-metals'_mean_Bader_charges_e": {"N": -2.37}, "mean_moment_in_the_electrode's_first_plane_muB": 0.52, "search": "Of 192 structures relaxed on PET-MAD, no other was distinct and low enough to try in DFT."}}, "r²SCAN+rVV10_structure": {"formula": "Al32N32Ni35", "cell_A": [[6.201, 0.0, 0.0], [-3.101, 5.371, 0.0], [1.126, 0.372, 30.448]], "only_these_atoms_are_printed": "those from 0.7 Å inside the outermost cations' planes to 3.7 Å outside", "atoms_x_y_z_A": "Ni 0.51 0.54 -2.50; Ni 0.85 2.88 -2.50; Ni 4.86 2.00 -2.50; Ni 1.37 5.17 -2.44; Ni -0.87 4.31 -2.44; Ni 2.61 1.30 -2.44; Ni 3.10 3.59 -2.36; N 1.54 0.90 -0.62; N 0.00 3.57 -0.62; N 4.66 0.90 -0.62; N 3.10 3.58 -0.43; Al 0.00 5.37 -0.02; Al 3.10 5.37 0.01; Al 4.65 2.68 0.01; Al 1.55 2.68 0.01; N -3.10 5.37 16.82; N -1.55 2.69 16.82; N 3.10 0.01 16.82; N 1.55 2.69 16.82; Al -0.01 3.59 17.45; Al 4.66 0.90 17.45; Al 3.10 3.57 17.45; Al 1.55 0.90 17.46; Ni -1.53 2.67 19.67; Ni 2.45 1.91 19.72; Ni -1.08 4.97 19.72; Ni 0.23 1.13 19.73; Ni 0.69 3.44 19.80; Ni 4.22 0.36 19.81; Ni 2.90 4.21 19.81"}}, "run_times": ["r²SCAN+rVV10 relaxation of the film's bulk crystal in VASP (4 atoms): 126 s on 32 vCPUs (AMD EPYC).", "r²SCAN+rVV10, PBEsol, LDA, RPBE, TASK band edges of the film's bulk crystal in VASP (4 atoms): 22 s on 32 vCPUs (AMD EPYC).", "HSE06 band edges of the film's bulk crystal in VASP (4 atoms): 49 s on 32 vCPUs (AMD EPYC).", "r²SCAN+rVV10 Berry phases and PBEsol optical permittivity of the film's bulk crystal in VASP (4 atoms): 206 s on 32 vCPUs (Intel Xeon).", "r²SCAN+rVV10 relaxation of an electrode's bulk crystal in VASP (4 atoms): 412 s on 16 vCPUs (AMD EPYC).", "search for an interface's structure with the learned potential PET-MAD, 2 runs (67 atoms): 330 to 404 s each on 32 vCPUs (AMD EPYC).", "first relaxation of a capacitor with the learned potential PET-MAD, 5 runs (83 to 99 atoms): 13 to 14 s each on 8 vCPUs (AMD EPYC).", "r²SCAN+rVV10 relaxation of a capacitor in VASP, with steps from PET-MAD, 5 runs (83 to 99 atoms): 2,713 to 6,400 s each on 32 vCPUs (AMD EPYC, Intel Xeon).", "r²SCAN+rVV10 single point of a capacitor in VASP, with Bader charges by critic2 (99 atoms): 1,528 s on 32 vCPUs (AMD EPYC).", "PBEsol, LDA, RPBE single points of a capacitor in VASP (99 atoms): 1,639 s on 32 vCPUs (AMD EPYC).", "PBEsol single point of a capacitor in VASP (99 atoms): 2,020 s on 32 vCPUs (AMD EPYC).", "single points of a capacitor in VASP, with no result: 2,145 s on 32 vCPUs (AMD EPYC).", "r²SCAN+rVV10 band edges and Berry phase of a crystal that repeats the film's middle in VASP (4 atoms): 51 s on 32 vCPUs (AMD EPYC)."]}